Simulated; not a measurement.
{"material": "amorphous Mg₀.₆P₀.₄O₁.₆ on Si", "family": "amorphous insulators on silicon, germanium and other cubic channels", "design": {"channel": "Si", "host": "Mg", "guest": "P", "share": 0.4, "nitrogen": 0}, "what": "one periodic stack of amorphous Mg₀.₆P₀.₄O₁.₆ and Si(001), with two interfaces", "formula": "Mg30O96P20Si88", "method": "A stack is periodic, with two abrupt interfaces on Si(001), and has no native oxide, interlayer, hydrogen or fixed charge. The insulator has just enough extra anions to take the electrons of the faces' cut bonds. The insulator was melted and quenched between the faces by the learned potential PET-MAD, with every mass set to 25 u, under restraints that keep the channel whole, its back bonds free of anions, the anions apart and the film unpolarised. Then r²SCAN relaxed it for up to about eight steps at one k-point, with the channel's inner planes held, and lined up the two sides by the potentials at their atoms. The insulator's edges are medians over 6 cells of the glass alone, which PET-MAD quenched and r²SCAN relaxed. They are from PBE0 with 1/ε∞ of exact exchange, in one snapshot of PET-MAD's zero-point and 300 K vibrations. The channel's edges are HSE06's at r²SCAN's lattice, with the valence edge raised as spin–orbit coupling raises r²SCAN's. The code is our DFT code, but for the channel's lattice and spin–orbit shift and the glass's ε∞, which are VASP's.", "check_against_measurements": {"summary": "This method failed its check, against internal photoemission from one group on 12 channels and photoemission from seven groups on silicon. Between channels, a change in the insulator's conduction edge over the channel's valence edge was 0.68 eV off (root mean square), where 0.5 was allowed and predicting no change gives 0.70. A change of insulator was 0.69 eV off for electrons, against 0.64, and 0.87 for holes, against 0.92. Without silica, both were about twice as far off as predicting no change. Against internal photoemission, the conduction edges of insulators other than silica lay 0.5 eV too low on silicon, on average, and 0.5 eV too high on germanium. Barriers for holes were 0.7 eV too high on average, and Al₂O₃'s and HfO₂'s on silicon 0.9 to 2.3 eV too high. Nine of the alloy channels weren't compared, SiGe among them. The channel's gap, which the barrier for electrons subtracts, is unchecked, as are the density, the permittivity and the bonds.", "properties": {}}, "caveats": ["The potential feels no long-range field, and it sets where the ions near the interface end up, and so the interface's dipole. Melting eight pairs again in r²SCAN moved their mean barriers by up to 0.7 eV, and the standard errors leave that out.", "A stack has a gap if r²SCAN gives it over 0.3 eV at its one k-point. The others are averaged in, and the mean is unsound if they are the majority.", "By our own rule, a cell is partly crystallised if its cations' strongest Bragg peak is over half a perfect crystal's. Glassy ones have 0.15 to 0.4 of it, and some lie between.", "The hybrid's gaps of these glasses can miss those of real films by about 2 eV either way. Silica's is 9.9 eV against a measured 8.9 (Afanas'ev and Stesmans, 2000)."], "against_photoemission": "This very pair wasn't compared. In the check's MgO on Si, the insulator's conduction edge over the channel's valence edge is 0.80 eV below one group's measured value, and the barrier for holes is 0.31 eV above what follows from that group's gap of the insulator. This design may miss by another amount.", "this_stack": {"electron_barrier_ev": 3.037, "hole_barrier_ev": 4.239, "r2scan_gap_at_one_k_point_ev": 0.148}, "mean_of_all_stacks": {"electron_barrier_ev": 3.05, "hole_barrier_ev": 4.231, "percent_with_a_gap": 60.0}, "partly_crystallised": false, "strongest_bragg_peak_of_the_cations": 0.175, "mean_atom_of_the_channel_faces": {"bonds_to_insulator_anions": 2.062, "bonds_to_insulator_cations": 0.062, "bonds_along_the_face": 0.0, "share_with_under_four_bonds": 0.0}, "largest_force_left_ev_angstrom": 0.05, "quench_ps": 14.1, "structure_from_learned_potential": {"lattice_angstrom": [[10.88, 0.0, 0.0], [0.0, 10.88, 0.0], [0.0, 0.0, 32.436]], "sites_fractional": [["Si", 0.0148, 0.0217, 0.4235], ["Si", 0.2204, 0.2355, 0.4142], ["Si", 0.0361, 0.5085, 0.4211], ["Si", 0.2265, 0.7347, 0.4226], ["Si", 0.5067, 0.0057, 0.4199], ["Si", 0.7186, 0.2149, 0.416], ["Si", 0.5154, 0.5083, 0.4207], ["Si", 0.7122, 0.7301, 0.4253], ["Si", 0.1216, 0.3756, 0.3719], ["Si", 0.3702, 0.1212, 0.3784], ["Si", 0.1173, 0.8737, 0.3799], ["Si", 0.3728, 0.6247, 0.3799], ["Si", 0.624, 0.3728, 0.377], ["Si", 0.8722, 0.1163, 0.3774], ["Si", 0.6188, 0.8676, 0.3771], ["Si", 0.8714, 0.6218, 0.3857], ["Si", 0.9921, 0.2458, 0.3346], ["Si", 0.2448, 0.9956, 0.3366], ["Si", 0.9937, 0.7462, 0.3385], ["Si", 0.2536, 0.5026, 0.3349], ["Si", 0.4965, 0.2478, 0.336], ["Si", 0.7465, 0.9937, 0.3356], ["Si", 0.4944, 0.746, 0.3354], ["Si", 0.7536, 0.4999, 0.3377], ["Si", 0.125, 0.125, 0.2935], ["Si", 0.375, 0.375, 0.2935], ["Si", 0.125, 0.625, 0.2935], ["Si", 0.375, 0.875, 0.2935], ["Si", 0.625, 0.125, 0.2935], ["Si", 0.875, 0.375, 0.2935], ["Si", 0.625, 0.625, 0.2935], ["Si", 0.875, 0.875, 0.2935], ["Si", 0.0, 0.0, 0.2516], ["Si", 0.25, 0.25, 0.2516], ["Si", 0.0, 0.5, 0.2516], ["Si", 0.25, 0.75, 0.2516], ["Si", 0.5, 0.0, 0.2516], ["Si", 0.75, 0.25, 0.2516], ["Si", 0.5, 0.5, 0.2516], ["Si", 0.75, 0.75, 0.2516], ["Si", 0.125, 0.375, 0.2096], ["Si", 0.375, 0.125, 0.2096], ["Si", 0.125, 0.875, 0.2096], ["Si", 0.375, 0.625, 0.2096], ["Si", 0.625, 0.375, 0.2096], ["Si", 0.875, 0.125, 0.2096], ["Si", 0.625, 0.875, 0.2096], ["Si", 0.875, 0.625, 0.2096], ["Si", 0.0, 0.25, 0.1677], ["Si", 0.25, 0.0, 0.1677], ["Si", 0.0, 0.75, 0.1677], ["Si", 0.25, 0.5, 0.1677], ["Si", 0.5, 0.25, 0.1677], ["Si", 0.75, 0.0, 0.1677], ["Si", 0.5, 0.75, 0.1677], ["Si", 0.75, 0.5, 0.1677], ["Si", 0.125, 0.125, 0.1258], ["Si", 0.375, 0.375, 0.1258], ["Si", 0.125, 0.625, 0.1258], ["Si", 0.375, 0.875, 0.1258], ["Si", 0.625, 0.125, 0.1258], ["Si", 0.875, 0.375, 0.1258], ["Si", 0.625, 0.625, 0.1258], ["Si", 0.875, 0.875, 0.1258], ["Si", 0.9974, 0.0026, 0.0843], ["Si", 0.2487, 0.2552, 0.081], ["Si", 0.0017, 0.4952, 0.0813], ["Si", 0.2446, 0.7551, 0.0831], ["Si", 0.4998, 0.9998, 0.0825], ["Si", 0.7486, 0.2558, 0.0852], ["Si", 0.4919, 0.5045, 0.0837], ["Si", 0.7505, 0.7519, 0.0829], ["Si", 0.1286, 0.3797, 0.0341], ["Si", 0.3816, 0.1326, 0.0401], ["Si", 0.1233, 0.8861, 0.0394], ["Si", 0.3683, 0.6332, 0.041], ["Si", 0.6194, 0.3772, 0.0444], ["Si", 0.8745, 0.1331, 0.0443], ["Si", 0.6287, 0.8779, 0.0398], ["Si", 0.8674, 0.6178, 0.0413], ["Si", 0.0131, 0.2253, 0.997], ["Si", 0.2398, 0.025, 0.0006], ["Si", 0.981, 0.7014, 0.9877], ["Si", 0.2298, 0.5399, 0.9924], ["Si", 0.5263, 0.2399, 0.9988], ["Si", 0.7362, 0.0304, 0.0015], ["Si", 0.5173, 0.7352, 0.9991], ["Si", 0.7165, 0.5182, 0.0009], ["O", 0.3461, 0.6324, 0.5655], ["P", 0.1609, 0.0121, 0.5826], ["Mg", 0.6344, 0.365, 0.9253], ["O", 0.8103, 0.513, 0.7314], ["Mg", 0.6149, 0.8978, 0.4987], ["O", 0.4803, 0.8063, 0.5364], ["O", 0.0727, 0.1638, 0.8096], ["O", 0.7213, 0.7896, 0.7874], ["O", 0.025, 0.2656, 0.6624], ["O", 0.2056, 0.1524, 0.577], ["O", 0.7641, 0.4589, 0.9576], ["O", 0.592, 0.5814, 0.8137], ["O", 0.1461, 0.6695, 0.711], ["P", 0.9027, 0.4419, 0.7594], ["Mg", 0.9686, 0.655, 0.8234], ["O", 0.3567, 0.3153, 0.5925], ["P", 0.624, 0.1028, 0.8804], ["O", 0.0304, 0.01, 0.5683], ["P", 0.6666, 0.2229, 0.6579], ["O", 0.2424, 0.31, 0.4586], ["O", 0.7275, 0.8009, 0.4673], ["O", 0.3308, 0.996, 0.8161], ["Mg", 0.6632, 0.6033, 0.7581], ["O", 0.9947, 0.7213, 0.7691], ["O", 0.4682, 0.4358, 0.4595], ["O", 0.5304, 0.2362, 0.6692], ["O", 0.8088, 0.9955, 0.9599], ["O", 0.1665, 0.864, 0.7486], ["Mg", 0.3825, 0.6665, 0.9201], ["O", 0.038, 0.4499, 0.7437], ["Mg", 0.1612, 0.008, 0.79], ["O", 0.1543, 0.43, 0.6269], ["O", 0.0752, 0.2388, 0.5062], ["O", 0.1257, 0.1221, 0.9889], ["O", 0.5994, 0.968, 0.7539], ["O", 0.5302, 0.5032, 0.7305], ["O", 0.4173, 0.0914, 0.6007], ["Mg", 0.5001, 0.0668, 0.7969], ["P", 0.6037, 0.5482, 0.6146], ["Mg", 0.841, 0.8658, 0.9217], ["O", 0.692, 0.2083, 0.9033], ["Mg", 0.8745, 0.214, 0.7], ["O", 0.0409, 0.4291, 0.4652], ["P", 0.0207, 0.3801, 0.6329], ["O", 0.9901, 0.8234, 0.699], ["O", 0.0342, 0.8369, 0.0005], ["P", 0.8885, 0.9299, 0.6883], ["O", 0.289, 0.2212, 0.6865], ["O", 0.266, 0.2986, 0.7617], ["O", 0.3646, 0.7771, 0.7995], ["O", 0.31, 0.5404, 0.9517], ["O", 0.0868, 0.903, 0.8331], ["Mg", 0.3944, 0.3464, 0.6548], ["Mg", 0.1291, 0.1126, 0.676], ["P", 0.4536, 0.7172, 0.5723], ["O", 0.653, 0.7673, 0.7177], ["O", 0.6735, 0.4865, 0.8814], ["O", 0.6495, 0.6292, 0.6508], ["O", 0.4857, 0.485, 0.6255], ["O", 0.6174, 0.6142, 0.4312], ["O", 0.8898, 0.8067, 0.8589], ["Mg", 0.4628, 0.3212, 0.5022], ["Mg", 0.2637, 0.471, 0.5775], ["O", 0.7647, 0.2419, 0.4635], ["O", 0.577, 0.6363, 0.5757], ["O", 0.1091, 0.3687, 0.8394], ["P", 0.3507, 0.1846, 0.5747], ["Mg", 0.7808, 0.3175, 0.5789], ["O", 0.1809, 0.9904, 0.6298], ["O", 0.9665, 0.0003, 0.4685], ["O", 0.8783, 0.0044, 0.8217], ["O", 0.9526, 0.3536, 0.5938], ["P", 0.9617, 0.9296, 0.8502], ["O", 0.4701, 0.953, 0.4646], ["O", 0.6165, 0.6261, 0.9863], ["O", 0.4474, 0.7868, 0.6138], ["O", 0.4318, 0.9204, 0.6858], ["O", 0.3836, 0.1856, 0.5293], ["O", 0.9326, 0.2344, 0.8631], ["O", 0.1774, 0.5751, 0.8348], ["P", 0.6017, 0.5914, 0.8606], ["P", 0.3907, 0.8758, 0.8325], ["P", 0.0702, 0.2319, 0.8512], ["O", 0.4616, 0.7895, 0.9558], ["P", 0.6947, 0.8646, 0.7489], ["O", 0.13, 0.6205, 0.4292], ["O", 0.627, 0.1288, 0.9894], ["Mg", 0.339, 0.834, 0.733], ["O", 0.8967, 0.7105, 0.9461], ["P", 0.1382, 0.3506, 0.4912], ["O", 0.8341, 0.2013, 0.5346], ["P", 0.1215, 0.5009, 0.874], ["O", 0.4042, 0.6815, 0.7113], ["O", 0.5277, 0.9062, 0.832], ["O", 0.892, 0.496, 0.8021], ["O", 0.1569, 0.183, 0.8831], ["O", 0.3268, 0.5397, 0.7676], ["Mg", 0.3397, 0.8895, 0.5054], ["O", 0.9634, 0.0528, 0.696], ["O", 0.5016, 0.072, 0.8999], ["O", 0.615, 0.1435, 0.8349], ["O", 0.7082, 0.1135, 0.6857], ["O", 0.4229, 0.1398, 0.7459], ["Mg", 0.5262, 0.7593, 0.6729], ["O", 0.4622, 0.5894, 0.8733], ["Mg", 0.1172, 0.0748, 0.9276], ["O", 0.7145, 0.9909, 0.8842], ["O", 0.251, 0.9312, 0.5588], ["O", 0.2651, 0.7929, 0.4647], ["Mg", 0.3635, 0.6105, 0.8209], ["O", 0.2643, 0.9853, 0.9524], ["P", 0.7189, 0.1935, 0.5077], ["O", 0.6666, 0.7082, 0.8762], ["Mg", 0.9754, 0.0972, 0.5185], ["O", 0.7139, 0.4713, 0.6026], ["Mg", 0.7866, 0.5047, 0.6695], ["O", 0.7497, 0.329, 0.6742], ["O", 0.3517, 0.8325, 0.876], ["Mg", 0.7001, 0.8568, 0.8425], ["O", 0.6713, 0.0644, 0.5058], ["O", 0.9634, 0.4859, 0.6591], ["Mg", 0.5309, 0.0657, 0.7031], ["Mg", 0.8533, 0.1362, 0.9157], ["O", 0.3202, 0.473, 0.6946], ["O", 0.1018, 0.6158, 0.9804], ["Mg", 0.1318, 0.5075, 0.6902], ["O", 0.816, 0.9294, 0.735], ["O", 0.6896, 0.2035, 0.6127], ["Mg", 0.413, 0.9386, 0.9242], ["O", 0.964, 0.2272, 0.9505], ["O", 0.1233, 0.127, 0.4239], ["P", 0.074, 0.7655, 0.7343], ["P", 0.295, 0.1934, 0.7335], ["Mg", 0.8783, 0.1782, 0.8066], ["O", 0.8704, 0.2988, 0.7584], ["O", 0.9722, 0.9881, 0.8953], ["Mg", 0.3648, 0.9441, 0.6299], ["O", 0.2049, 0.4286, 0.5223], ["O", 0.1963, 0.0915, 0.7362], ["O", 0.498, 0.3152, 0.9583], ["O", 0.6057, 0.1195, 0.4236], ["P", 0.3983, 0.5458, 0.7261], ["Mg", 0.1786, 0.4358, 0.784], ["O", 0.63, 0.2915, 0.5237], ["O", 0.9865, 0.5536, 0.8764], ["Mg", 0.8341, 0.5629, 0.9132]]}, "structure_after_r2scan": {"lattice_angstrom": [[10.88, 0.0, 0.0], [0.0, 10.88, 0.0], [0.0, 0.0, 32.436]], "sites_fractional": [["Si", 0.0186, 0.021, 0.4246], ["Si", 0.2224, 0.2346, 0.4146], ["Si", 0.0395, 0.5074, 0.4221], ["Si", 0.2281, 0.7335, 0.4237], ["Si", 0.5105, 0.0052, 0.421], ["Si", 0.7211, 0.2136, 0.4174], ["Si", 0.5204, 0.5072, 0.4228], ["Si", 0.7164, 0.7293, 0.4256], ["Si", 0.1231, 0.3752, 0.3723], ["Si", 0.3731, 0.1207, 0.3791], ["Si", 0.1195, 0.873, 0.3795], ["Si", 0.3748, 0.6224, 0.3806], ["Si", 0.6267, 0.372, 0.3773], ["Si", 0.8744, 0.1163, 0.3777], ["Si", 0.6212, 0.8672, 0.3777], ["Si", 0.8738, 0.6197, 0.3861], ["Si", 0.9934, 0.2463, 0.3351], ["Si", 0.2464, 0.9967, 0.337], ["Si", 0.9945, 0.7453, 0.3389], ["Si", 0.254, 0.5029, 0.3355], ["Si", 0.4978, 0.2478, 0.3367], ["Si", 0.747, 0.994, 0.3362], ["Si", 0.4952, 0.7462, 0.3363], ["Si", 0.7543, 0.5006, 0.338], ["Si", 0.125, 0.125, 0.2935], ["Si", 0.375, 0.375, 0.2935], ["Si", 0.125, 0.625, 0.2935], ["Si", 0.375, 0.875, 0.2935], ["Si", 0.625, 0.125, 0.2935], ["Si", 0.875, 0.375, 0.2935], ["Si", 0.625, 0.625, 0.2935], ["Si", 0.875, 0.875, 0.2935], ["Si", 0.0, 0.0, 0.2516], ["Si", 0.25, 0.25, 0.2516], ["Si", 0.0, 0.5, 0.2516], ["Si", 0.25, 0.75, 0.2516], ["Si", 0.5, 0.0, 0.2516], ["Si", 0.75, 0.25, 0.2516], ["Si", 0.5, 0.5, 0.2516], ["Si", 0.75, 0.75, 0.2516], ["Si", 0.125, 0.375, 0.2096], ["Si", 0.375, 0.125, 0.2096], ["Si", 0.125, 0.875, 0.2096], ["Si", 0.375, 0.625, 0.2096], ["Si", 0.625, 0.375, 0.2096], ["Si", 0.875, 0.125, 0.2096], ["Si", 0.625, 0.875, 0.2096], ["Si", 0.875, 0.625, 0.2096], ["Si", 0.0, 0.25, 0.1677], ["Si", 0.25, 0.0, 0.1677], ["Si", 0.0, 0.75, 0.1677], ["Si", 0.25, 0.5, 0.1677], ["Si", 0.5, 0.25, 0.1677], ["Si", 0.75, 0.0, 0.1677], ["Si", 0.5, 0.75, 0.1677], ["Si", 0.75, 0.5, 0.1677], ["Si", 0.125, 0.125, 0.1258], ["Si", 0.375, 0.375, 0.1258], ["Si", 0.125, 0.625, 0.1258], ["Si", 0.375, 0.875, 0.1258], ["Si", 0.625, 0.125, 0.1258], ["Si", 0.875, 0.375, 0.1258], ["Si", 0.625, 0.625, 0.1258], ["Si", 0.875, 0.875, 0.1258], ["Si", 0.9994, 0.0018, 0.0847], ["Si", 0.2498, 0.2546, 0.0817], ["Si", 0.0026, 0.4955, 0.0816], ["Si", 0.2466, 0.7529, 0.0833], ["Si", 0.5021, 0.9988, 0.0831], ["Si", 0.7487, 0.2573, 0.0853], ["Si", 0.4943, 0.5036, 0.0831], ["Si", 0.7509, 0.7503, 0.083], ["Si", 0.134, 0.3829, 0.0349], ["Si", 0.3856, 0.1331, 0.0416], ["Si", 0.1281, 0.886, 0.0409], ["Si", 0.3718, 0.6341, 0.0406], ["Si", 0.624, 0.3796, 0.0428], ["Si", 0.8784, 0.136, 0.0455], ["Si", 0.6319, 0.8789, 0.0399], ["Si", 0.8681, 0.6163, 0.0414], ["Si", 0.021, 0.2281, 0.9999], ["Si", 0.2452, 0.0251, 0.0025], ["Si", 0.9855, 0.7023, 0.9896], ["Si", 0.2342, 0.5419, 0.9926], ["Si", 0.5295, 0.2376, 1.0], ["Si", 0.7424, 0.0325, 0.0033], ["Si", 0.5195, 0.7386, 0.9991], ["Si", 0.7195, 0.5207, 0.998], ["O", 0.3597, 0.6268, 0.5668], ["P", 0.1768, 0.0077, 0.5835], ["Mg", 0.6377, 0.3504, 0.9241], ["O", 0.8176, 0.5021, 0.7287], ["Mg", 0.6234, 0.8953, 0.4994], ["O", 0.4924, 0.7999, 0.5367], ["O", 0.0778, 0.1589, 0.8081], ["O", 0.7432, 0.7778, 0.7897], ["O", 0.0442, 0.2592, 0.665], ["O", 0.2219, 0.1475, 0.5771], ["O", 0.7617, 0.4675, 0.9526], ["O", 0.5883, 0.5666, 0.8098], ["O", 0.1563, 0.6578, 0.7136], ["P", 0.902, 0.4334, 0.76], ["Mg", 0.9368, 0.6585, 0.8214], ["O", 0.373, 0.3113, 0.5916], ["P", 0.6385, 0.0839, 0.8813], ["O", 0.0461, 0.006, 0.5695], ["P", 0.6862, 0.2107, 0.6585], ["O", 0.2462, 0.3116, 0.4582], ["O", 0.7356, 0.8003, 0.4675], ["O", 0.3468, 0.9858, 0.8158], ["Mg", 0.6697, 0.5844, 0.7552], ["O", 0.0045, 0.7161, 0.7703], ["O", 0.478, 0.4339, 0.4622], ["O", 0.5503, 0.2279, 0.6696], ["O", 0.8202, 0.0028, 0.9622], ["O", 0.1779, 0.8562, 0.7495], ["Mg", 0.3883, 0.6678, 0.9181], ["O", 0.0396, 0.4399, 0.7468], ["Mg", 0.17, 0.0051, 0.7908], ["O", 0.1675, 0.419, 0.6258], ["O", 0.0843, 0.2367, 0.5068], ["O", 0.1314, 0.1231, 0.9932], ["O", 0.6194, 0.9562, 0.7562], ["O", 0.5368, 0.4903, 0.7271], ["O", 0.4335, 0.0879, 0.6006], ["Mg", 0.5186, 0.0523, 0.7985], ["P", 0.618, 0.5426, 0.6147], ["Mg", 0.8552, 0.8738, 0.9243], ["O", 0.7031, 0.188, 0.9054], ["Mg", 0.8919, 0.205, 0.7032], ["O", 0.0432, 0.4274, 0.4662], ["P", 0.0358, 0.3688, 0.6334], ["O", 0.0048, 0.8137, 0.6991], ["O", 0.0397, 0.8372, 0.0021], ["P", 0.906, 0.9227, 0.6895], ["O", 0.3116, 0.2132, 0.6879], ["O", 0.2827, 0.2914, 0.7627], ["O", 0.3726, 0.7655, 0.7999], ["O", 0.3119, 0.5462, 0.9512], ["O", 0.0921, 0.9066, 0.8344], ["Mg", 0.4129, 0.3389, 0.6548], ["Mg", 0.148, 0.1062, 0.6779], ["P", 0.4673, 0.7115, 0.5728], ["O", 0.6658, 0.7539, 0.7206], ["O", 0.65, 0.4338, 0.8716], ["O", 0.6645, 0.6237, 0.6507], ["O", 0.5008, 0.4793, 0.6261], ["O", 0.6189, 0.616, 0.4324], ["O", 0.8972, 0.8083, 0.8618], ["Mg", 0.4821, 0.317, 0.5043], ["Mg", 0.2732, 0.4659, 0.5774], ["O", 0.7708, 0.2408, 0.4645], ["O", 0.591, 0.6301, 0.5758], ["O", 0.0989, 0.3678, 0.8364], ["P", 0.3664, 0.18, 0.5743], ["Mg", 0.7927, 0.3072, 0.5796], ["O", 0.1986, 0.987, 0.6306], ["O", 0.9727, 0.9957, 0.4696], ["O", 0.88, 0.0041, 0.8244], ["O", 0.9638, 0.3371, 0.5957], ["P", 0.9675, 0.9323, 0.8519], ["O", 0.477, 0.9498, 0.4657], ["O", 0.6192, 0.6301, 0.9865], ["O", 0.4635, 0.782, 0.6142], ["O", 0.4492, 0.9137, 0.687], ["O", 0.3978, 0.18, 0.5288], ["O", 0.9323, 0.2298, 0.8629], ["O", 0.211, 0.553, 0.8374], ["P", 0.6117, 0.5591, 0.8565], ["P", 0.4002, 0.8636, 0.8328], ["P", 0.0687, 0.2291, 0.8483], ["O", 0.465, 0.7919, 0.9554], ["P", 0.7129, 0.8512, 0.7509], ["O", 0.1313, 0.6208, 0.431], ["O", 0.6293, 0.1256, 0.991], ["Mg", 0.3511, 0.8269, 0.7338], ["O", 0.9035, 0.7149, 0.9476], ["P", 0.1437, 0.35, 0.4914], ["O", 0.8471, 0.1918, 0.5347], ["P", 0.1276, 0.4919, 0.8724], ["O", 0.4155, 0.6748, 0.7105], ["O", 0.5397, 0.8855, 0.8334], ["O", 0.8753, 0.4955, 0.801], ["O", 0.1574, 0.1878, 0.8812], ["O", 0.3366, 0.5315, 0.7657], ["Mg", 0.3497, 0.8838, 0.5062], ["O", 0.9818, 0.0437, 0.6989], ["O", 0.5064, 0.0673, 0.8943], ["O", 0.6503, 0.123, 0.8346], ["O", 0.7256, 0.1034, 0.6878], ["O", 0.4455, 0.1354, 0.7482], ["Mg", 0.5418, 0.752, 0.6736], ["O", 0.4827, 0.5961, 0.8734], ["Mg", 0.1273, 0.0947, 0.9297], ["O", 0.713, 0.9634, 0.8887], ["O", 0.2652, 0.9255, 0.5596], ["O", 0.2676, 0.7943, 0.4652], ["Mg", 0.3842, 0.5959, 0.8191], ["O", 0.271, 0.9947, 0.9536], ["P", 0.7305, 0.1891, 0.5088], ["O", 0.7127, 0.6529, 0.8708], ["Mg", 0.9903, 0.0918, 0.5197], ["O", 0.7278, 0.4637, 0.6033], ["Mg", 0.8019, 0.4938, 0.6672], ["O", 0.771, 0.3166, 0.6737], ["O", 0.3569, 0.8275, 0.8766], ["Mg", 0.7091, 0.8306, 0.846], ["O", 0.6769, 0.063, 0.5064], ["O", 0.979, 0.477, 0.6589], ["Mg", 0.5493, 0.0573, 0.7048], ["Mg", 0.871, 0.1406, 0.9178], ["O", 0.327, 0.4669, 0.6925], ["O", 0.1034, 0.6138, 0.9822], ["Mg", 0.1399, 0.4976, 0.6913], ["O", 0.8332, 0.9153, 0.7358], ["O", 0.7089, 0.1871, 0.6135], ["Mg", 0.4145, 0.9406, 0.9235], ["O", 0.9812, 0.2307, 0.952], ["O", 0.1265, 0.1259, 0.4252], ["P", 0.0858, 0.7572, 0.7356], ["P", 0.3166, 0.1863, 0.735], ["Mg", 0.8356, 0.1765, 0.8135], ["O", 0.8668, 0.2918, 0.7613], ["O", 0.9793, 0.992, 0.8969], ["Mg", 0.3834, 0.9405, 0.6307], ["O", 0.2088, 0.429, 0.5225], ["O", 0.2209, 0.0815, 0.7374], ["O", 0.5014, 0.3073, 0.9581], ["O", 0.6082, 0.1197, 0.4256], ["P", 0.406, 0.5379, 0.724], ["Mg", 0.1893, 0.428, 0.7847], ["O", 0.6468, 0.289, 0.527], ["O", 0.999, 0.5625, 0.8713], ["Mg", 0.8516, 0.5752, 0.9111]]}, "definitions": "The barrier for holes is the channel's valence edge less the insulator's, and that for electrons is the insulator's conduction edge less the channel's. By our own rule, the glass's valence edge passes over one filled level for every 20 anions, which in oxides usually puts it 0.2 to 0.7 eV under the highest, and with nitrogen can put it further. Its conduction edge passes over up to as many empty levels that are spread over fewer than ten atoms.", "run_times": ["r²SCAN and HSE06 on the channel's crystal in our DFT code (8 atoms): 26 s on 16 vCPUs (Intel Xeon).", "melt, quench and vibrations of the glass with PET-MAD, 6 runs (117 atoms): 2,552 to 2,746 s each on 4 vCPUs (AMD EPYC).", "r²SCAN relaxation of the glass in our DFT code, 6 runs (117 atoms): 123 to 1,277 s each on 16 vCPUs (AMD EPYC, Intel Xeon).", "levels of the glass in our DFT code, once with HSE06 and twice with dielectric-dependent PBE0, 6 runs (117 atoms): 252 to 378 s each on 16 vCPUs (AMD EPYC, Intel Xeon).", "melt and quench of the insulator on the channel with PET-MAD, 10 runs (234 atoms): 1,162 to 1,395 s each on 16 vCPUs (AMD EPYC, Intel Xeon).", "r²SCAN relaxation of the stack in our DFT code, 10 runs (234 atoms): 150 to 381 s each on 16 vCPUs (Intel Xeon)."]}